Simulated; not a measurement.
{"formula": "Ca2MgRh2Sn3", "space_group": "Cm", "property": "orbital make-up of the electronic states", "method": {"name": "r²SCAN, with Löwdin's projections of the states", "program": "our DFT code", "known_error": "In our tests on 61 crystals, our DFT code and VASP agreed within 0.05 eV on a centre and 1 point on a share nine times in ten, but another choice of orbitals often changes a share by 10 to 60% of itself, and typically moves a centre by 0.1 eV, or by 0.3 for an early metal's d and 0.7 for a metal's p."}, "notes": ["Our DFT code projects the states on free atoms' orbitals, made orthogonal by Löwdin's method, and our own script averages over energy, so counts and shares are approximate.", "A shell's centre is the mean energy of the middle 80% of its filled states, over all its element's atoms, and its marks are the means around their 10% and 90% points. Its count includes its share of the bonds, so a formally empty shell has one too.", "Energies are from the Fermi level, and states are counted down to −12 eV, or −17 for Sn 5s and Sn 5p. A shell may have gaps between its marks, so its centre is a mean and needn't be a level. Weight in a distant band can pull a mark far out, and the centre too.", "Densities of states are of both spins, and are converged to about 5%, except beside narrow peaks and in dips. Those at the Fermi level are averaged over about 0.1 eV, so beside a steep edge they take in its tail.", "The rest of the states lies in shells that aren't named, such as most elements' outer s, or in no orbital, as between the atoms. Most metals' empty p shells aren't projected on, so their neighbours' counts and shares take in part of that weight.", "The empty d shell of Ca is projected on for the shares, and not for the counts.", "The d shell of Ca is wide enough to take in part of the neighbours' states, so its weight at the Fermi level can be too high.", "These states are calculated without spin–orbit coupling, which would split Sn 5p."], "values": {"filled_shells": {"Rh 4d": {"electrons_per_atom": 8.7, "centre_eV": -2.27, "lower_mark_eV": -3.8, "upper_mark_eV": -1.1}, "Sn 5s": {"electrons_per_atom": 1.5, "centre_eV": -7.61, "lower_mark_eV": -9.5, "upper_mark_eV": -2.9}, "Sn 5p": {"electrons_per_atom": 3.1, "centre_eV": -2.85, "lower_mark_eV": -5.7, "upper_mark_eV": -0.6}}, "states_at_the_fermi_level_per_eV_per_atom": 0.42, "mean_states_per_eV_per_atom_in_ranges_from_the_fermi_level": {"−1.5 to 0 eV": 0.58, "−0.3 to 0 eV": 0.43, "0 to 0.3 eV": 0.4, "0 to 1.5 eV": 0.32}, "shares_at_the_fermi_level_percent": {"Sn 5p": 36, "Rh 4d": 26, "Ca 3d": 17, "Sn 5s": 4, "the rest": 17}, "states_at_the_fermi_level_per_eV_per_atom_of_its_element": {"Ca 3d": 0.29, "Rh 4d": 0.43, "Sn 5s": 0.046, "Sn 5p": 0.4}}, "structure": {"cell": {"a": 10.588, "b": 4.4, "c": 7.597, "beta": 90.61}, "sites": [["Ca", "2a", 0, 0, 0], ["Ca", "2a", 0.1287, 0, 0.5025], ["Mg", "2a", 0.4066, 0, 0.3043], ["Rh", "2a", 0.2761, 0, 0.9921], ["Rh", "2a", 0.8524, 0, 0.5118], ["Sn", "2a", 0.4187, 0, 0.6969], ["Sn", "2a", 0.7114, 0, 0.806], ["Sn", "2a", 0.7176, 0, 0.2065]], "relaxed_in": "r²SCAN", "starting_structure": "a calculated one from the Open Quantum Materials Database"}, "ground_state": {"method": "r²SCAN", "program": "our DFT code", "energy_above_hull_meV_per_atom": 38, "magnetic_order": "none"}, "notes_on_the_results": {"notes": ["Within 1.5 eV of the Fermi level the density of states, per eV and atom and averaged over about 0.1 eV, is highest (0.78) at the lower end of that range. Within 1.5 eV of the Fermi level it is lowest (0.16) at +1.25 eV."]}, "run_times": {"this_property": ["Our DFT code, r²SCAN single point with density of states, 2 runs (8 atoms, 405 k-points, 2,304-point k-mesh for the density of states): 44 to 70 s each on 16 vCPUs (AMD EPYC).", "Of these, the runs added for the analysis of the shells (methods run: r²SCAN) used 12 vCPU-minutes.", "Of these, the runs added for the analysis of the Fermi level (methods run: r²SCAN) used 19 vCPU-minutes.", "A calculation may also rest on runs that weren't added for it."]}}